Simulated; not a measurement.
{"formula": "C2H6KN4O4P", "space_group": "Fdd2", "property": "Seebeck coefficient against doping and temperature", "of": {"carriers": "holes"}, "method": {"name": "Boltzmann equation at a constant relaxation time, on HSE06's bands with spin–orbit coupling, as our own script fitted them to its levels and r²SCAN's", "program": "The DFT code and BoltzTraP2 26.3.1", "known_error": "In our only tests with gaps over 1 eV in r²SCAN, on three oxides and TiCoSb, whose gaps reach 2.2 eV, it fell short of all 14 measured coefficients, typically by a third."}, "notes": ["BoltzTraP2 interpolated the bands from 101 k-points that symmetry leaves distinct, and misses further points near the edges by about 1 meV.", "Each mass is that of one parabolic band with as many holes and the same conductivity or Seebeck coefficient.", "The values without an axis are for grains of all orientations side by side.", "While one sign of carrier conducts, the coefficient depends on how the relaxation time changes with energy, and not on its length. The second set of values has scattering in proportion to the density of states, which in doped crystals missed measurements by more, nearly always falling short, and sometimes had the wrong sign.", "Doping only moves the Fermi level in the static crystal's bands, which is crude at 10²¹ per cm³. Phonon drag and polarons are left out, and whether the crystal can be so doped or so heated isn't calculated.", "The remaining notes are on the crystal's structure and ground state.", "The gap in r²SCAN+rVV10 is typically 20 to 30% too narrow, by our tests."], "caution": "Some of these results are doubtful; see the notes after them.", "structure": {"cell": {"a": 10.336, "b": 12.542, "c": 10.842}, "sites": [["K", "8a", 0, 0, -0.0043], ["C", "16b", 0.0821, 0.1377, 0.7138], ["P", "8a", 0, 0, 0.3133], ["O", "16b", 0.0178, 0.3607, 0.28], ["O", "16b", 0.032, 0.1003, 0.245], ["N", "16b", 0.0981, 0.2987, 0.9497], ["N", "16b", 0.1219, 0.2288, 0.6562], ["H", "16b", 0.0281, 0.2941, 0.8848], ["H", "16b", 0.0669, 0.2939, 0.679], ["H", "16b", 0.1132, 0.4796, 0.2327]], "relaxed_in": "r²SCAN+rVV10", "starting_structure": "a calculated one from the Materials Project"}, "values": {"net_doping_per_cm3": [1e+18, 1e+19, 1e+20, 1e+21], "seebeck_coefficient_microvolt_per_K": {"300 K": [783, 584, 386, 187], "600 K": [809, 611, 412, 209], "900 K": [830, 631, 433, 232]}, "seebeck_coefficient_with_scattering_by_density_of_states_microvolt_per_K": {"300 K": [756, 558, 362, 178], "600 K": [855, 656, 459, 266], "900 K": [920, 722, 524, 330]}, "seebeck_coefficient_by_axis_microvolt_per_K": {"a": {"300 K": [779, 580, 382, 185], "600 K": [811, 612, 414, 212], "900 K": [831, 632, 434, 233]}, "b": {"300 K": [765, 567, 368, 164], "600 K": [796, 597, 398, 196], "900 K": [831, 633, 435, 236]}, "c": {"300 K": [801, 603, 404, 206], "600 K": [817, 618, 419, 216], "900 K": [828, 629, 430, 228]}}, "conductivity_over_relaxation_time_1e18_per_ohm_m_s": {"300 K": [0.0017, 0.017, 0.17, 1.5], "600 K": [0.0011, 0.011, 0.11, 0.99], "900 K": [0.00081, 0.0081, 0.081, 0.76]}, "conductivity_over_relaxation_time_by_axis_1e18_per_ohm_m_s": {"a": {"300 K": [0.0016, 0.016, 0.16, 1.5], "600 K": [0.001, 0.01, 0.1, 0.97], "900 K": [0.0008, 0.008, 0.08, 0.75]}, "b": {"300 K": [0.0016, 0.016, 0.16, 1.4], "600 K": [0.00087, 0.0087, 0.086, 0.78], "900 K": [0.00064, 0.0064, 0.064, 0.59]}, "c": {"300 K": [0.0018, 0.018, 0.18, 1.7], "600 K": [0.0013, 0.013, 0.13, 1.2], "900 K": [0.001, 0.01, 0.099, 0.94]}}, "fermi_level_below_the_valence_band_top_eV": {"300 K": [-0.19, -0.13, -0.07, 0.0], "600 K": [-0.42, -0.3, -0.18, -0.05], "900 K": [-0.65, -0.48, -0.3, -0.11]}, "conductivity_mass_in_electron_masses": {"300 K": [17, 17, 17, 19], "600 K": [26, 26, 27, 29], "900 K": [35, 35, 35, 37]}, "seebeck_mass_in_electron_masses": {"300 K": [9.4, 9.4, 9.3, 8.5], "600 K": [5.8, 5.8, 5.7, 5.2], "900 K": [4.5, 4.5, 4.5, 4.2]}, "highest_power_factor_over_relaxation_time_1e10_W_per_m_K2_s": {"300 K": 5.3, "600 K": 4.3, "900 K": 4.1}, "doping_at_that_power_factor_per_cm3": {"300 K": 9e+20, "600 K": 1e+21, "900 K": 1e+21}, "seebeck_coefficient_at_that_power_factor_microvolt_per_K": {"300 K": 193, "600 K": 209, "900 K": 232}, "gap_of_these_bands_eV": 6.97}, "ground_state": {"method": "r²SCAN+rVV10", "program": "dft", "energy_above_hull_meV_per_atom": 30, "magnetic_order": "none"}, "notes_on_the_results": {"notes": ["The holes are so heavy that they may hop rather than move in bands, which the calculation assumes.", "The bands are r²SCAN's, corrected by a fit to HSE06's own levels at 37 k-points. Near the edges the fit misses a point that is left out of it by about 4 meV, on average.", "The bands have a gap of 6.97 eV, against a gap of 5.90 eV in r²SCAN with spin–orbit coupling.", "Within 0.3 eV of their top, the valence bands have maxima at a point near k = (0, 0, 0.7) (2 valleys) and at Γ (one valley, in one spin–orbit branch, 0.21 eV lower). Here k is in the reciprocal axes of the conventional cell. Valleys with a barrier of under 15 meV between them count as one. Where the coupling parts the spins, a valley that is named for a point may lie beside it.", "The highest power factor is sought among the dopings of 10¹⁷ to 10²¹ per cm³ that give the coefficient the carriers' own sign, and leave the Fermi level within 0.5 eV of the gap. At 600 and 900 K it is still rising at one of those limits."]}, "run_times": {"this_property": ["r²SCAN single point (36 atoms, 3×3×3 k-mesh): 21 s on 4 vCPUs (AMD EPYC).", "r²SCAN single point (36 atoms, 5×5×5 k-mesh): 23 s on 16 vCPUs (Intel Xeon).", "r²SCAN single point with band energies, 2 runs (36 atoms, 3×3×3 k-mesh): 16 s (bands at 53 k-points) and 19 s (bands at 60 k-points) on 16 vCPUs (AMD EPYC).", "r²SCAN+SOC single point with band energies, 5 runs (36 atoms, 3×3×3 k-mesh): from 11 s (bands at 6 k-points) to 2.4 min (bands at 84 k-points) on 16 vCPUs, summing to 4.5 min.", "Gaussian-process model of a hybrid's correction to the bands, 3 runs: 1 to 3 s each on 4 vCPUs (AMD EPYC), summing to 6 s.", "HSE06+SOC single point with band energies, 3 runs (36 atoms, 16 k-points, light settings): from 2.8 min (bands at 9 k-points) to 5.8 min (bands at 12 k-points) on 32 vCPUs (Intel Xeon), summing to 12 min.", "BoltzTraP2, band interpolation and Boltzmann transport (36 atoms, 30 bands, 101 irreducible k-points): 8 s on 4 vCPUs (AMD EPYC).", "BoltzTraP2, band interpolation and search for valleys (36 atoms, 30 bands, 101 irreducible k-points): 3 s on 4 vCPUs (AMD EPYC).", "Together these used 7.9 vCPU-hours."]}}